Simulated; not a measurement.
{"formula": "CaAlSiN3", "space_group": "Cc", "property": "the gap in a hybrid made for molecules, with unscreened exchange at long range", "method": {"name": "a long-range corrected hybrid, starting from the crystal as relaxed in r²SCAN", "program": "dft", "settings": {"hybrid": "CAM-B3LYP"}, "run_in": "CAM-B3LYP", "as_run": ["The DFT code calculated the crystal as relaxed in r²SCAN, with no atom moved, in CAM-B3LYP, which has 19% exact exchange at short range and 65% at long range, with parameters fitted to molecules."], "in_general": "CAM-B3LYP (Yanai et al., 2004) and LC-ωPBE (Vydrov and Scuseria, 2006) lack a crystal's screening. Spin–orbit coupling and zero-point motion are left out. Allowing for those, in our tests CAM-B3LYP's gaps were 1 to 3 eV too wide in semiconductors and main-group oxides, and LC-ωPBE's 4 to 5, reaching 5 and 7 with partly filled d shells. CAM-B3LYP was within about 1 eV in alkali halides and alkaline-earth fluorides. The DFT code gives the levels and the moments. Our own scripts find the band edges, taking levels between the k-mesh's points from a like hybrid of shorter range.", "caveats": ["Al and Si are usually mixed on one site. Here they are ordered, in Cc."]}, "notes": ["The DFT code calculated the crystal as relaxed in r²SCAN, with no atom moved, in CAM-B3LYP, which has 19% exact exchange at short range and 65% at long range, with parameters fitted to molecules."], "structure": {"cell": {"a": 9.85, "b": 5.648, "c": 5.041, "beta": 90.12}, "sites": [["Ca", "4a", 0, 0.1874, 0], ["Al", "4a", 0.1765, 0.3407, 0.4675], ["Si", "4a", 0.3278, 0.1569, 0.9725], ["N", "4a", -0.0051, 0.2535, 0.5072], ["N", "4a", 0.2164, 0.3604, 0.1046], ["N", "4a", 0.2921, 0.1157, 0.6307]], "relaxed_in": "r²SCAN", "starting_structure": "a guess, made by putting its elements into the structure of NaSi2N3 from the Materials Project"}, "values": {"band_gap_by_CAM-B3LYP_in_eV": 7.86}, "notes_on_the_results": {"notes": ["Band gap (CAM-B3LYP): 7.86 eV, indirect, from a point near k = (0, 0, 0.17) to Γ. At their nearest, the two edges' k-points lie 0.21 Å⁻¹ apart. The least direct gap is 7.88 eV, at Γ. r²SCAN's own gap is 3.82 eV, and its least direct gap is 3.84 eV. Here k is in the reciprocal axes of the conventional cell."]}, "run_times": {"this_calculation": ["CAM-B3LYP single point (12 atoms, 36 k-points): 44 s on 16 vCPUs (Intel Xeon).", "The DFT code, double-range-separated hybrid single point with band energies (12 atoms, 36 k-points, bands at 3 k-points): 27 s on 16 vCPUs (AMD EPYC).", "Together these used 19 vCPU-minutes."]}}